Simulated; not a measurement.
{"formula": "LiTlTiO3", "space_group": "Cmcm", "property": "orbital make-up of the electronic states", "method": {"name": "r²SCAN, with Löwdin's projections of the states", "program": "our DFT code", "known_error": "In our tests on 61 crystals, our DFT code and VASP agreed within 0.05 eV on a centre and 1 point on a share nine times in ten, but another choice of orbitals often changes a share by 10 to 60% of itself, and typically moves a centre by 0.1 eV, or by 0.3 for an early metal's d and 0.7 for a metal's p."}, "notes": ["Our DFT code projects the states on free atoms' orbitals, made orthogonal by Löwdin's method, and our own script averages over energy, so counts and shares are approximate.", "A shell's centre is the mean energy of the middle 80% of its filled states, over all its element's atoms, and its marks are the means around their 10% and 90% points. Its count includes its share of the bonds, so a formally empty shell has one too.", "What a shell has below the lowest energy that is counted, as in the 2s bands of N, O and F, is left out, so its count can be short.", "Energies are from the valence-band top, and states are counted down to −12 eV, or −17 for Tl 6s. A shell may have gaps between its marks, so its centre is a mean and needn't be a level. Weight in a distant band can pull a mark far out, and the centre too.", "The shares of the highest filled and the lowest empty state are means over any states that are degenerate with them. Those within 0.3 eV can differ, since a flatter band nearby can outweigh that state.", "The rest of the states lies in shells that aren't named, such as most elements' outer s, or in no orbital, as between the atoms. Most metals' empty p shells aren't projected on, so their neighbours' counts and shares take in part of that weight.", "These states are calculated without spin–orbit coupling, which would split Tl 6p.", "The remaining notes are on the crystal's structure and ground state.", "The gap in r²SCAN is typically 20 to 30% too narrow, by our tests."], "values": {"filled_shells": {"Tl 6s": {"electrons_per_atom": 1.8, "centre_eV": -3.45, "lower_mark_eV": -5.7, "upper_mark_eV": -0.5}, "Tl 6p": {"electrons_per_atom": 0.6, "centre_eV": -3.35, "lower_mark_eV": -5.0, "upper_mark_eV": -1.6}, "Ti 3d": {"electrons_per_atom": 2.1, "centre_eV": -3.47, "lower_mark_eV": -4.9, "upper_mark_eV": -1.8}, "O 2p": {"electrons_per_atom": 4.9, "centre_eV": -2.68, "lower_mark_eV": -4.4, "upper_mark_eV": -1.2}}, "shares_within_0.3_eV_of_the_valence_band_top_percent": {"O 2p": 53, "Tl 6s": 37, "Ti 3d": 7, "Tl 6p": 1, "the rest": 2}, "shares_within_0.3_eV_of_the_conduction_band_bottom_percent": {"Ti 3d": 77, "O 2p": 14, "Tl 6p": 4, "the rest": 4}, "shares_of_the_highest_filled_state_percent": {"O 2p": 52, "Tl 6s": 39, "Ti 3d": 7, "the rest": 2}, "shares_of_the_lowest_empty_state_percent": {"Ti 3d": 76, "O 2p": 14, "Tl 6p": 4, "Tl 6s": 1, "the rest": 6}}, "structure": {"cell": {"a": 5.576, "b": 10.328, "c": 5.464}, "sites": [["Li", "4c", 0, 0.0698, 0.25], ["Tl", "4c", 0, 0.7666, 0.25], ["Ti", "4c", 0, 0.4456, 0.25], ["O", "4c", 0, 0.2743, 0.25], ["O", "8e", 0.2709, 0, 0]], "relaxed_in": "r²SCAN", "starting_structure": "a calculated one from the Alexandria database"}, "ground_state": {"method": "r²SCAN", "program": "our DFT code", "energy_above_hull_meV_per_atom": 67, "magnetic_order": "none"}, "run_times": {"this_property": ["Our DFT code, r²SCAN single point with density of states (12 atoms, 5×5×5 k-mesh, 1,440-point k-mesh for the density of states): 21 s on 16 vCPUs (Intel Xeon)."]}}